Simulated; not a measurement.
{"material": "amorphous Zr₀.₉Si₀.₁O₂ on GaP", "family": "amorphous insulators on silicon, germanium and other cubic channels", "design": {"channel": "GaP", "host": "Zr", "guest": "Si", "share": 0.1, "nitrogen": 0}, "what": "one periodic stack of amorphous Zr₀.₉Si₀.₁O₂ and GaP(001), with two interfaces", "formula": "Ga48Zr35O90P40Si4", "method": "A stack is periodic, with two abrupt interfaces on GaP(001), and has no native oxide, interlayer, hydrogen or fixed charge. Both of the channel's faces end in Ga. The insulator has just enough extra anions to take the electrons of the faces' cut bonds. The insulator was melted and quenched between the faces by the learned potential PET-MAD, with every mass set to 25 u, under restraints that keep the channel whole, its back bonds free of anions, the anions apart and the film unpolarised. Then r²SCAN relaxed it for up to about eight steps at one k-point, with the channel's inner planes held, and lined up the two sides by the potentials at their atoms. The insulator's edges are medians over 6 cells of the glass alone, which PET-MAD quenched and r²SCAN relaxed. They are from PBE0 with 1/ε∞ of exact exchange, in one snapshot of PET-MAD's zero-point and 300 K vibrations. The channel's edges are HSE06's at r²SCAN's lattice, with the valence edge raised as spin–orbit coupling raises r²SCAN's. The code is our DFT code, but for the channel's lattice and spin–orbit shift and the glass's ε∞, which are VASP's.", "check_against_measurements": {"summary": "This method failed its check, against internal photoemission from one group on 12 channels and photoemission from seven groups on silicon. Between channels, a change in the insulator's conduction edge over the channel's valence edge was 0.68 eV off (root mean square), where 0.5 was allowed and predicting no change gives 0.70. A change of insulator was 0.69 eV off for electrons, against 0.64, and 0.87 for holes, against 0.92. Without silica, both were about twice as far off as predicting no change. Against internal photoemission, the conduction edges of insulators other than silica lay 0.5 eV too low on silicon, on average, and 0.5 eV too high on germanium. Barriers for holes were 0.7 eV too high on average, and Al₂O₃'s and HfO₂'s on silicon 0.9 to 2.3 eV too high. Nine of the alloy channels weren't compared, SiGe among them. The channel's gap, which the barrier for electrons subtracts, is unchecked, as are the density, the permittivity and the bonds.", "properties": {}}, "caveats": ["The potential feels no long-range field, and it sets where the ions near the interface end up, and so the interface's dipole. Melting eight pairs again in r²SCAN moved their mean barriers by up to 0.7 eV, and the standard errors leave that out.", "A stack has a gap if r²SCAN gives it over 0.3 eV at its one k-point. The others are averaged in, and the mean is unsound if they are the majority.", "By our own rule, a cell is partly crystallised if its cations' strongest Bragg peak is over half a perfect crystal's. Glassy ones have 0.15 to 0.4 of it, and some lie between.", "The hybrid's gaps of these glasses can miss those of real films by about 2 eV either way. Silica's is 9.9 eV against a measured 8.9 (Afanas'ev and Stesmans, 2000)."], "this_stack": {"electron_barrier_ev": 1.202, "hole_barrier_ev": 2.26, "r2scan_gap_at_one_k_point_ev": 2.347}, "mean_of_all_stacks": {"electron_barrier_ev": 1.093, "hole_barrier_ev": 2.37, "percent_with_a_gap": 100.0}, "partly_crystallised": false, "strongest_bragg_peak_of_the_cations": 0.231, "mean_atom_of_the_channel_faces": {"bonds_to_insulator_anions": 2.0, "bonds_to_insulator_cations": 0.0, "bonds_along_the_face": 0.0, "share_with_under_four_bonds": 0.0}, "largest_force_left_ev_angstrom": 0.116, "quench_ps": 13.8, "structure_from_learned_potential": {"lattice_angstrom": [[10.9, 0.0, 0.0], [0.0, 10.9, 0.0], [0.0, 0.0, 29.916]], "sites_fractional": [["Ga", 0.0458, 0.0252, 0.4562], ["Ga", 0.2464, 0.25, 0.4542], ["Ga", 0.0073, 0.5219, 0.4533], ["Ga", 0.2357, 0.7341, 0.4495], ["Ga", 0.5159, 0.0303, 0.4598], ["Ga", 0.7366, 0.2318, 0.4605], ["Ga", 0.4606, 0.451, 0.4623], ["Ga", 0.7682, 0.745, 0.466], ["P", 0.1197, 0.3764, 0.4102], ["P", 0.3806, 0.1301, 0.4096], ["P", 0.1237, 0.8747, 0.4063], ["P", 0.3843, 0.6179, 0.4136], ["P", 0.6242, 0.3721, 0.4139], ["P", 0.8825, 0.1255, 0.4151], ["P", 0.6362, 0.8811, 0.4188], ["P", 0.8715, 0.6303, 0.4088], ["Ga", 0.9974, 0.2522, 0.365], ["Ga", 0.2547, 0.0024, 0.3642], ["Ga", 0.9961, 0.75, 0.3628], ["Ga", 0.2517, 0.5006, 0.3655], ["Ga", 0.5049, 0.2517, 0.3642], ["Ga", 0.7531, 0.9991, 0.3674], ["Ga", 0.5084, 0.7554, 0.3687], ["Ga", 0.7479, 0.4994, 0.3659], ["P", 0.125, 0.125, 0.3188], ["P", 0.375, 0.375, 0.3188], ["P", 0.125, 0.625, 0.3188], ["P", 0.375, 0.875, 0.3188], ["P", 0.625, 0.125, 0.3188], ["P", 0.875, 0.375, 0.3188], ["P", 0.625, 0.625, 0.3188], ["P", 0.875, 0.875, 0.3188], ["Ga", 0.0, 0.0, 0.2733], ["Ga", 0.25, 0.25, 0.2733], ["Ga", 0.0, 0.5, 0.2733], ["Ga", 0.25, 0.75, 0.2733], ["Ga", 0.5, 0.0, 0.2733], ["Ga", 0.75, 0.25, 0.2733], ["Ga", 0.5, 0.5, 0.2733], ["Ga", 0.75, 0.75, 0.2733], ["P", 0.125, 0.375, 0.2277], ["P", 0.375, 0.125, 0.2277], ["P", 0.125, 0.875, 0.2277], ["P", 0.375, 0.625, 0.2277], ["P", 0.625, 0.375, 0.2277], ["P", 0.875, 0.125, 0.2277], ["P", 0.625, 0.875, 0.2277], ["P", 0.875, 0.625, 0.2277], ["Ga", 0.0, 0.25, 0.1822], ["Ga", 0.25, 0.0, 0.1822], ["Ga", 0.0, 0.75, 0.1822], ["Ga", 0.25, 0.5, 0.1822], ["Ga", 0.5, 0.25, 0.1822], ["Ga", 0.75, 0.0, 0.1822], ["Ga", 0.5, 0.75, 0.1822], ["Ga", 0.75, 0.5, 0.1822], ["P", 0.125, 0.125, 0.1366], ["P", 0.375, 0.375, 0.1366], ["P", 0.125, 0.625, 0.1366], ["P", 0.375, 0.875, 0.1366], ["P", 0.625, 0.125, 0.1366], ["P", 0.875, 0.375, 0.1366], ["P", 0.625, 0.625, 0.1366], ["P", 0.875, 0.875, 0.1366], ["Ga", 0.9973, 0.0008, 0.0903], ["Ga", 0.2497, 0.2498, 0.0912], ["Ga", 0.9994, 0.5024, 0.0885], ["Ga", 0.2534, 0.7449, 0.0912], ["Ga", 0.501, 0.9978, 0.0913], ["Ga", 0.7551, 0.2539, 0.0888], ["Ga", 0.5052, 0.4965, 0.0901], ["Ga", 0.7468, 0.7575, 0.0893], ["P", 0.1253, 0.3698, 0.043], ["P", 0.3827, 0.1286, 0.047], ["P", 0.1307, 0.8746, 0.0474], ["P", 0.3676, 0.6069, 0.0436], ["P", 0.6431, 0.3909, 0.0417], ["P", 0.8779, 0.1278, 0.0415], ["P", 0.6128, 0.8744, 0.0414], ["P", 0.8811, 0.6433, 0.043], ["Ga", 0.0245, 0.2319, 0.9939], ["Ga", 0.2447, 0.0122, 0.0054], ["Ga", 0.0259, 0.7472, 0.9961], ["Ga", 0.2775, 0.4519, 0.9947], ["Ga", 0.5155, 0.2548, 0.0043], ["Ga", 0.7292, 0.0194, 0.9993], ["Ga", 0.4937, 0.7212, 0.9987], ["Ga", 0.7488, 0.5465, 0.9922], ["O", 0.8187, 0.9512, 0.9542], ["O", 0.7198, 0.2691, 0.6571], ["O", 0.7367, 0.1392, 0.883], ["Zr", 0.0541, 0.9173, 0.664], ["Zr", 0.1451, 0.9049, 0.7948], ["Zr", 0.631, 0.2468, 0.8312], ["Zr", 0.8971, 0.2214, 0.8825], ["O", 0.9817, 0.2147, 0.5841], ["O", 0.5328, 0.7508, 0.7607], ["O", 0.7213, 0.3984, 0.5788], ["Zr", 0.1229, 0.2708, 0.8095], ["Zr", 0.849, 0.8155, 0.8147], ["O", 0.6488, 0.435, 0.7903], ["Si", 0.3049, 0.4637, 0.7488], ["O", 0.2039, 0.097, 0.7838], ["O", 0.2781, 0.5151, 0.6067], ["O", 0.0661, 0.4048, 0.8596], ["Zr", 0.755, 0.0635, 0.6519], ["Zr", 0.8609, 0.056, 0.5498], ["O", 0.9942, 0.9801, 0.5131], ["O", 0.7836, 0.3564, 0.8596], ["O", 0.9686, 0.957, 0.787], ["O", 0.6957, 0.6383, 0.6833], ["O", 0.9728, 0.1792, 0.8226], ["O", 0.429, 0.9761, 0.7703], ["Zr", 0.7458, 0.529, 0.8423], ["O", 0.7351, 0.939, 0.7841], ["O", 0.6049, 0.5681, 0.8777], ["O", 0.4103, 0.3559, 0.9709], ["O", 0.9763, 0.303, 0.9394], ["O", 0.1825, 0.1077, 0.4804], ["O", 0.4235, 0.7482, 0.6749], ["Zr", 0.319, 0.1259, 0.6375], ["O", 0.3873, 0.6086, 0.5242], ["Si", 0.1288, 0.2522, 0.5869], ["Zr", 0.8676, 0.0855, 0.7561], ["O", 0.619, 0.1399, 0.9746], ["O", 0.2062, 0.2929, 0.631], ["O", 0.1141, 0.3726, 0.5539], ["O", 0.0603, 0.7264, 0.6547], ["O", 0.3753, 0.1335, 0.9201], ["O", 0.5588, 0.7671, 0.5778], ["Zr", 0.6203, 0.5858, 0.7469], ["Zr", 0.3569, 0.625, 0.8242], ["O", 0.1191, 0.6423, 0.9583], ["Zr", 0.3639, 0.1457, 0.7466], ["O", 0.57, 0.4355, 0.6948], ["O", 0.6801, 0.7921, 0.8512], ["O", 0.3972, 0.2487, 0.6844], ["Zr", 0.0264, 0.4884, 0.9215], ["O", 0.4627, 0.2888, 0.5969], ["Si", 0.9307, 0.9344, 0.9204], ["O", 0.2086, 0.4296, 0.9382], ["O", 0.7253, 0.9472, 0.5277], ["O", 0.0938, 0.6228, 0.5685], ["O", 0.2702, 0.9285, 0.9511], ["O", 0.5947, 0.1649, 0.4897], ["O", 0.2966, 0.4907, 0.6961], ["O", 0.8672, 0.519, 0.9506], ["O", 0.1546, 0.0554, 0.6487], ["Zr", 0.5574, 0.5956, 0.5453], ["Zr", 0.556, 0.0849, 0.9106], ["O", 0.9174, 0.5921, 0.8642], ["O", 0.0351, 0.8482, 0.9444], ["Zr", 0.5785, 0.7379, 0.6456], ["O", 0.9992, 0.0654, 0.9074], ["O", 0.9037, 0.9939, 0.6944], ["O", 0.5518, 0.0631, 0.8412], ["Zr", 0.5683, 0.7354, 0.9042], ["O", 0.5618, 0.5478, 0.6166], ["Zr", 0.0565, 0.5729, 0.8186], ["Zr", 0.5758, 0.9499, 0.5664], ["Zr", 0.659, 0.2823, 0.727], ["Zr", 0.4017, 0.413, 0.6473], ["O", 0.1499, 0.1284, 0.974], ["O", 0.3622, 0.4669, 0.8575], ["O", 0.0383, 0.4582, 0.6922], ["O", 0.5519, 0.4213, 0.5151], ["O", 0.9966, 0.4252, 0.7779], ["O", 0.8906, 0.9858, 0.6099], ["Zr", 0.0888, 0.5584, 0.6391], ["Zr", 0.3578, 0.8493, 0.7264], ["O", 0.6287, 0.6523, 0.9683], ["O", 0.517, 0.2291, 0.7701], ["O", 0.1923, 0.6506, 0.8641], ["O", 0.8067, 0.2357, 0.5199], ["O", 0.2182, 0.2217, 0.8669], ["O", 0.3971, 0.7164, 0.9429], ["Zr", 0.2325, 0.5195, 0.5398], ["O", 0.767, 0.6466, 0.7862], ["O", 0.675, 0.1137, 0.5867], ["O", 0.7006, 0.0999, 0.7143], ["O", 0.9113, 0.4891, 0.6162], ["O", 0.2712, 0.321, 0.7622], ["O", 0.9045, 0.7557, 0.5015], ["O", 0.0243, 0.7431, 0.7976], ["O", 0.4407, 0.7713, 0.854], ["Zr", 0.7293, 0.4564, 0.6475], ["O", 0.5275, 0.2852, 0.8844], ["O", 0.4325, 0.5285, 0.7671], ["O", 0.3156, 0.3812, 0.4872], ["O", 0.7593, 0.2205, 0.7815], ["O", 0.6554, 0.658, 0.4974], ["O", 0.213, 0.5405, 0.7816], ["O", 0.9656, 0.2345, 0.7287], ["Zr", 0.2657, 0.9849, 0.5407], ["O", 0.9215, 0.4638, 0.5007], ["Zr", 0.2014, 0.0655, 0.908], ["Zr", 0.0609, 0.7773, 0.5317], ["Zr", 0.6015, 0.2721, 0.554], ["O", 0.2809, 0.7766, 0.7837], ["O", 0.1347, 0.6177, 0.4821], ["Zr", 0.3515, 0.3333, 0.9018], ["O", 0.6383, 0.9195, 0.6387], ["O", 0.5682, 0.9124, 0.9255], ["O", 0.2223, 0.8344, 0.4997], ["O", 0.1449, 0.8897, 0.5782], ["O", 0.3997, 0.0046, 0.593], ["O", 0.1655, 0.8904, 0.7213], ["O", 0.3654, 0.0208, 0.693], ["O", 0.8083, 0.4214, 0.7154], ["Si", 0.9532, 0.3839, 0.7272], ["Zr", 0.905, 0.3818, 0.5566], ["O", 0.8995, 0.8712, 0.8737], ["Zr", 0.5659, 0.8948, 0.8097], ["Zr", 0.2248, 0.7667, 0.9184], ["O", 0.2213, 0.1494, 0.5675], ["O", 0.4493, 0.9661, 0.5121], ["O", 0.1922, 0.9148, 0.8664]]}, "structure_after_r2scan": {"lattice_angstrom": [[10.9, 0.0, 0.0], [0.0, 10.9, 0.0], [0.0, 0.0, 29.916]], "sites_fractional": [["Ga", 0.0426, 0.021, 0.456], ["Ga", 0.2428, 0.2443, 0.4541], ["Ga", 0.004, 0.518, 0.4527], ["Ga", 0.2327, 0.73, 0.4504], ["Ga", 0.5125, 0.0271, 0.459], ["Ga", 0.7323, 0.2292, 0.4603], ["Ga", 0.4543, 0.4481, 0.4616], ["Ga", 0.7638, 0.7449, 0.4679], ["P", 0.1177, 0.3732, 0.4101], ["P", 0.3788, 0.1285, 0.4092], ["P", 0.1236, 0.8722, 0.4067], ["P", 0.3809, 0.6154, 0.4138], ["P", 0.6216, 0.3712, 0.414], ["P", 0.8805, 0.1239, 0.4151], ["P", 0.6343, 0.879, 0.419], ["P", 0.8692, 0.6315, 0.4095], ["Ga", 0.9955, 0.2498, 0.3646], ["Ga", 0.2529, 0.0005, 0.364], ["Ga", 0.995, 0.7488, 0.363], ["Ga", 0.2496, 0.4988, 0.3653], ["Ga", 0.504, 0.2508, 0.364], ["Ga", 0.7518, 0.9975, 0.3674], ["Ga", 0.5065, 0.7531, 0.3687], ["Ga", 0.7472, 0.4988, 0.3661], ["P", 0.125, 0.125, 0.3188], ["P", 0.375, 0.375, 0.3188], ["P", 0.125, 0.625, 0.3188], ["P", 0.375, 0.875, 0.3188], ["P", 0.625, 0.125, 0.3188], ["P", 0.875, 0.375, 0.3188], ["P", 0.625, 0.625, 0.3188], ["P", 0.875, 0.875, 0.3188], ["Ga", 0.0, 0.0, 0.2733], ["Ga", 0.25, 0.25, 0.2733], ["Ga", 0.0, 0.5, 0.2733], ["Ga", 0.25, 0.75, 0.2733], ["Ga", 0.5, 0.0, 0.2733], ["Ga", 0.75, 0.25, 0.2733], ["Ga", 0.5, 0.5, 0.2733], ["Ga", 0.75, 0.75, 0.2733], ["P", 0.125, 0.375, 0.2277], ["P", 0.375, 0.125, 0.2277], ["P", 0.125, 0.875, 0.2277], ["P", 0.375, 0.625, 0.2277], ["P", 0.625, 0.375, 0.2277], ["P", 0.875, 0.125, 0.2277], ["P", 0.625, 0.875, 0.2277], ["P", 0.875, 0.625, 0.2277], ["Ga", 0.0, 0.25, 0.1822], ["Ga", 0.25, 0.0, 0.1822], ["Ga", 0.0, 0.75, 0.1822], ["Ga", 0.25, 0.5, 0.1822], ["Ga", 0.5, 0.25, 0.1822], ["Ga", 0.75, 0.0, 0.1822], ["Ga", 0.5, 0.75, 0.1822], ["Ga", 0.75, 0.5, 0.1822], ["P", 0.125, 0.125, 0.1366], ["P", 0.375, 0.375, 0.1366], ["P", 0.125, 0.625, 0.1366], ["P", 0.375, 0.875, 0.1366], ["P", 0.625, 0.125, 0.1366], ["P", 0.875, 0.375, 0.1366], ["P", 0.625, 0.625, 0.1366], ["P", 0.875, 0.875, 0.1366], ["Ga", 0.9964, 0.0007, 0.0902], ["Ga", 0.2483, 0.2495, 0.0915], ["Ga", 0.9981, 0.5033, 0.0884], ["Ga", 0.2527, 0.7452, 0.0909], ["Ga", 0.4988, 0.9982, 0.0912], ["Ga", 0.7533, 0.2552, 0.0883], ["Ga", 0.5068, 0.4948, 0.0903], ["Ga", 0.7472, 0.7562, 0.0893], ["P", 0.1226, 0.3689, 0.0436], ["P", 0.3778, 0.127, 0.0466], ["P", 0.1283, 0.8745, 0.0474], ["P", 0.3685, 0.6041, 0.0451], ["P", 0.6433, 0.3924, 0.04], ["P", 0.8732, 0.1255, 0.041], ["P", 0.6121, 0.8728, 0.0414], ["P", 0.8794, 0.6433, 0.0419], ["Ga", 0.0179, 0.2328, 0.9941], ["Ga", 0.2375, 0.0128, 0.0038], ["Ga", 0.0186, 0.7564, 0.9948], ["Ga", 0.2787, 0.4499, 0.9966], ["Ga", 0.5099, 0.2556, 0.0052], ["Ga", 0.7177, 0.0244, 0.999], ["Ga", 0.4961, 0.7187, 0.0003], ["Ga", 0.7505, 0.5544, 0.9876], ["O", 0.7757, 0.9695, 0.9461], ["O", 0.7063, 0.2649, 0.6537], ["O", 0.7268, 0.1606, 0.883], ["Zr", 0.0468, 0.9119, 0.659], ["Zr", 0.1376, 0.8951, 0.7919], ["Zr", 0.6234, 0.2493, 0.8292], ["Zr", 0.8887, 0.2468, 0.8821], ["O", 0.9733, 0.2093, 0.5843], ["O", 0.519, 0.7614, 0.755], ["O", 0.7147, 0.3988, 0.5762], ["Zr", 0.1111, 0.2591, 0.8058], ["Zr", 0.8445, 0.8052, 0.8145], ["O", 0.6327, 0.433, 0.7829], ["Si", 0.2852, 0.4654, 0.7458], ["O", 0.1904, 0.1001, 0.7822], ["O", 0.2751, 0.5071, 0.6044], ["O", 0.0192, 0.4118, 0.8632], ["Zr", 0.748, 0.0567, 0.6501], ["Zr", 0.8536, 0.0483, 0.5479], ["O", 0.9892, 0.9753, 0.5124], ["O", 0.7602, 0.3739, 0.8562], ["O", 0.9608, 0.9544, 0.7878], ["O", 0.6854, 0.6326, 0.6794], ["O", 0.9573, 0.1828, 0.8231], ["O", 0.4115, 0.9777, 0.7708], ["Zr", 0.7071, 0.5383, 0.8337], ["O", 0.734, 0.9336, 0.7791], ["O", 0.5393, 0.5786, 0.8585], ["O", 0.4048, 0.3513, 0.9706], ["O", 0.9672, 0.3125, 0.9423], ["O", 0.1811, 0.1011, 0.4809], ["O", 0.4152, 0.7406, 0.6733], ["Zr", 0.3136, 0.122, 0.636], ["O", 0.3838, 0.5965, 0.5223], ["Si", 0.12, 0.2459, 0.5866], ["Zr", 0.8622, 0.0799, 0.7547], ["O", 0.6018, 0.1373, 0.9739], ["O", 0.1959, 0.2874, 0.6307], ["O", 0.108, 0.364, 0.5524], ["O", 0.0624, 0.7184, 0.6544], ["O", 0.3593, 0.1264, 0.9155], ["O", 0.5509, 0.7606, 0.5749], ["Zr", 0.5946, 0.5888, 0.7404], ["Zr", 0.3413, 0.6021, 0.8267], ["O", 0.1169, 0.6563, 0.9582], ["Zr", 0.3536, 0.1458, 0.7442], ["O", 0.5589, 0.4321, 0.6921], ["O", 0.6471, 0.7901, 0.8464], ["O", 0.3899, 0.2462, 0.6826], ["Zr", 0.0355, 0.4971, 0.9236], ["O", 0.456, 0.2822, 0.5959], ["Si", 0.9006, 0.9459, 0.9191], ["O", 0.2056, 0.4289, 0.9406], ["O", 0.7191, 0.938, 0.5258], ["O", 0.0894, 0.6127, 0.5689], ["O", 0.2494, 0.9253, 0.9497], ["O", 0.5909, 0.1601, 0.4898], ["O", 0.2819, 0.4912, 0.6925], ["O", 0.8676, 0.5381, 0.9446], ["O", 0.1506, 0.0496, 0.6494], ["Zr", 0.5539, 0.5856, 0.5437], ["Zr", 0.5484, 0.0866, 0.9082], ["O", 0.8713, 0.6232, 0.847], ["O", 0.9962, 0.8645, 0.9482], ["Zr", 0.5681, 0.7338, 0.6424], ["O", 0.975, 0.075, 0.9073], ["O", 0.899, 0.991, 0.6925], ["O", 0.5569, 0.065, 0.8385], ["Zr", 0.5376, 0.7328, 0.9023], ["O", 0.5516, 0.5411, 0.6145], ["Zr", 0.0343, 0.5667, 0.8182], ["Zr", 0.5677, 0.9435, 0.564], ["Zr", 0.6487, 0.2791, 0.7244], ["Zr", 0.3984, 0.4098, 0.6452], ["O", 0.1417, 0.1293, 0.9733], ["O", 0.3212, 0.4398, 0.8533], ["O", 0.034, 0.4516, 0.6922], ["O", 0.5456, 0.4114, 0.5137], ["O", 0.9863, 0.4169, 0.7772], ["O", 0.8858, 0.9771, 0.6082], ["Zr", 0.0921, 0.5499, 0.6394], ["Zr", 0.3505, 0.8441, 0.7256], ["O", 0.6221, 0.6508, 0.9628], ["O", 0.5072, 0.2245, 0.7676], ["O", 0.1542, 0.6265, 0.8686], ["O", 0.8021, 0.2301, 0.5198], ["O", 0.1866, 0.2208, 0.8681], ["O", 0.3908, 0.717, 0.9502], ["Zr", 0.2274, 0.5101, 0.5377], ["O", 0.7348, 0.6501, 0.7776], ["O", 0.6691, 0.1053, 0.5849], ["O", 0.6941, 0.0962, 0.712], ["O", 0.9063, 0.4802, 0.616], ["O", 0.2586, 0.3213, 0.7588], ["O", 0.8966, 0.7485, 0.5055], ["O", 0.0198, 0.7405, 0.7951], ["O", 0.3724, 0.7475, 0.8682], ["Zr", 0.7261, 0.4508, 0.645], ["O", 0.5094, 0.2827, 0.8813], ["O", 0.4135, 0.5295, 0.7645], ["O", 0.3097, 0.3761, 0.4871], ["O", 0.7495, 0.2166, 0.7792], ["O", 0.6503, 0.6496, 0.4958], ["O", 0.195, 0.539, 0.7805], ["O", 0.968, 0.227, 0.7296], ["Zr", 0.2578, 0.98, 0.5399], ["O", 0.9174, 0.457, 0.4994], ["Zr", 0.175, 0.0602, 0.9064], ["Zr", 0.0555, 0.7675, 0.5334], ["Zr", 0.5968, 0.2664, 0.5531], ["O", 0.2779, 0.7702, 0.7845], ["O", 0.13, 0.6137, 0.4825], ["Zr", 0.3354, 0.3177, 0.9024], ["O", 0.6325, 0.9125, 0.6366], ["O", 0.534, 0.9104, 0.9167], ["O", 0.2166, 0.8269, 0.5016], ["O", 0.1346, 0.8854, 0.5794], ["O", 0.3923, 0.9973, 0.5917], ["O", 0.1592, 0.8858, 0.7208], ["O", 0.3622, 0.0171, 0.6916], ["O", 0.8044, 0.4075, 0.712], ["Si", 0.948, 0.3756, 0.726], ["Zr", 0.9003, 0.3764, 0.5553], ["O", 0.8742, 0.8781, 0.8724], ["Zr", 0.5685, 0.9061, 0.8019], ["Zr", 0.23, 0.7656, 0.9149], ["O", 0.2135, 0.1426, 0.5681], ["O", 0.4421, 0.9631, 0.5106], ["O", 0.1712, 0.9114, 0.8651]]}, "definitions": "The barrier for holes is the channel's valence edge less the insulator's, and that for electrons is the insulator's conduction edge less the channel's. By our own rule, the glass's valence edge passes over one filled level for every 20 anions, which in oxides usually puts it 0.2 to 0.7 eV under the highest, and with nitrogen can put it further. Its conduction edge passes over up to as many empty levels that are spread over fewer than ten atoms.", "run_times": ["r²SCAN and HSE06 on the channel's crystal in our DFT code (8 atoms): 15 s on 16 vCPUs (AMD EPYC).", "melt, quench and vibrations of the glass with PET-MAD, 6 runs (99 atoms): 1,009 to 1,249 s each on 4 vCPUs (Intel Xeon).", "r²SCAN relaxation of the glass in our DFT code, 6 runs (99 atoms): 98 to 351 s each on 16 vCPUs (AMD EPYC, Intel Xeon).", "levels of the glass in our DFT code, once with HSE06 and twice with dielectric-dependent PBE0, 6 runs (99 atoms): 183 to 368 s each on 16 vCPUs (AMD EPYC).", "melt and quench of the insulator on the channel with PET-MAD, 10 runs (217 atoms): 1,034 to 1,223 s each on 16 vCPUs (AMD EPYC, Intel Xeon).", "r²SCAN relaxation of the stack in our DFT code, 10 runs (217 atoms): 123 to 203 s each on 16 vCPUs (AMD EPYC)."]}